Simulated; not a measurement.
{"formula": "CaNb2O6", "space_group": "Pbcn", "property": "an insulator's quasiparticle gap, as photoemission measures it", "method": {"name": "G₀W₀, starting from the crystal as relaxed in r²SCAN", "program": "dft", "settings": {"start": "PBE"}, "as_run": ["G₀W₀ from PBE, by the DFT code, on the structure that r²SCAN relaxed in the DFT code, with the screening's full dependence on frequency and without spin–orbit coupling or phonons."], "by_quantity": ["band gap, least direct gap: G₀W₀ from PBE"], "in_general": "One step of many-body perturbation theory corrects a starting functional's band edges for screened exchange and correlation. Excitons, phonons and spin–orbit coupling, which usually lower absorption edges, are left out. Started from r²SCAN it averaged 0.1 eV above 24 simple solids' measured gaps, and started from HSE06 0.3, scattering by 0.2. From r²SCAN, shallow filled d levels left gaps too narrow, by 1.4 eV in CuCl and 0.5 in ZnO, probably partly because our basis is incomplete. The DFT code calculates the quasiparticle levels. Our own scripts extrapolate them in plane waves and k-points, interpolate the corrections onto the crystal's denser bands, and for heavy atoms may estimate spin–orbit coupling from its effect in r²SCAN.", "caveats": ["One step of GW depends on its start. From PBE it usually leaves gaps too narrow, most with shallow filled d levels, or where it more than doubles PBE's gap."]}, "notes": ["G₀W₀ from PBE, by the DFT code, on the structure that r²SCAN relaxed in the DFT code, with the screening's full dependence on frequency and without spin–orbit coupling or phonons."], "structure": {"cell": {"a": 15.001, "b": 5.784, "c": 5.218}, "sites": [["Ca", "4c", 0, 0.2221, 0.25], ["Nb", "8d", 0.1651, 0.3138, 0.7009], ["O", "8d", 0.0884, 0.0986, 0.5954], ["O", "8d", 0.0997, 0.4304, 0.9916], ["O", "8d", 0.243, 0.3599, 0.3766]], "relaxed_in": "r²SCAN", "starting_structure": "a measured one from the Crystallography Open Database"}, "values": {"band_gap_by_G₀W₀_from_PBE_in_eV": 5.69, "least_direct_gap_by_G₀W₀_from_PBE_in_eV": 5.78, "excess_of_the_least_direct_gap_over_the_band_gap_by_G₀W₀_from_PBE_in_eV": 0.09}, "notes_on_the_results": {"notes": ["Band gap by G₀W₀: 5.69 eV, indirect, from a point near k = (0, 0, 0.32) to Γ. The least direct gap is 5.78 eV, at Γ. Here k is in the reciprocal axes of the conventional cell.", "In PBE, G₀W₀'s two edge states lie 3.82 eV apart. With bare exact exchange in place of PBE's exchange and correlation they would lie 15.1 eV apart, so screening takes back 9.4 eV. The quasiparticles' weights Z are 0.74 at the top and 0.78 at the bottom.", "Convergence: 18 k-points, with the screening and the empty bands cut off at 100 eV, give an unconverged 5.52 eV. Extrapolating the mesh, from 9 and 18 points, changes that by −0.01 eV. Extrapolating the basis, by runs with harder PAW files and cutoffs of up to 260 eV on a coarser mesh, and by a remainder that is fitted to higher cutoffs in small cells, changes it by +0.18 eV. The numerical error is about ±0.07 eV, mostly from the basis.", "Spin–orbit coupling changes r²SCAN's gap by under 0.02 eV."], "on_the_method": {"caveats": ["The numerical error is about ±0.07 eV, mostly from the basis."], "uncertainty_of_the_calculation": {"band gap": "0.07 eV"}}}, "run_times": {"this_calculation": ["G₀W₀@PBE quasiparticle energies with their ground state, 2 runs (36 atoms): 11 min (9 k-points, 1,172 bands, 100 eV screening cutoff) and 13 min (2 k-points, 2,323 bands, 165 eV screening cutoff) on 16 vCPUs (Intel Xeon).", "G₀W₀@PBE quasiparticle energies with their ground state, 2 runs (36 atoms): 19 min (2 k-points, 4,454 bands, 260 eV screening cutoff) and 21 min (18 k-points, 1,172 bands, 100 eV screening cutoff) on 60 vCPUs (AMD EPYC).", "G₀W₀@PBE quasiparticle energies with their ground state, 2 runs (36 atoms, 2 k-points): 4.0 min (1,172 bands, 100 eV screening cutoff) and 8.2 min (1,250 bands, 105 eV screening cutoff) on 4 vCPUs (AMD EPYC).", "r²SCAN single point with band energies, 2 runs (36 atoms, 24 k-points): 17 s (bands at 6 k-points) and 29 s (bands at 2 k-points) on 4 vCPUs.", "r²SCAN+SOC single point with band energies (36 atoms, 24 k-points, with a search for the band edges over many further k-points): 19 min on 16 vCPUs (AMD EPYC).", "Together these used 52 vCPU-hours."]}}